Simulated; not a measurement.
{"formula": "Cs3ZnF6", "space_group": "C2/m", "property": "magnetic ordering temperature, exchange couplings and magnons", "method": {"name": "r²SCAN linear response, with a classical Monte Carlo", "program": "The DFT code and UppASD 6.0.2"}, "notes": ["These values belong to the calculated collinear order, which may well not be the real one, and another order would have others.", "The spins are turned slightly, with all the electrons free to relax, and the energy is mapped on E = −Σ J e·e over pairs of unit vectors, so a positive J favours parallel spins.", "The Curie–Weiss temperature is much rougher than an ordering temperature, and can have the wrong sign where couplings compete.", "A coupling's neighbours are the number of such pairs that an atom of its first site has, on average.", "An element's sites are numbered as they come in the structure.", "The remaining notes are on the crystal's structure and ground state.", "Without a U, r²SCAN can turn an insulating oxide or halide with moments into a metal.", "r²SCAN can give a metal moments that are too large, or that the real one lacks, and can choose the wrong order."], "caution": "Some of these results are doubtful; see the notes after them.", "structure": {"cell": {"a": 11.427, "b": 6.547, "c": 6.731, "beta": 124.96}, "sites": [["Cs", "2a", 0, 0, 0], ["Cs", "4i", 0.2457, 0, 0.743], ["Zn", "2d", 0, 0.5, 0.5], ["F", "4i", 0.2954, 0, 0.25], ["F", "8j", 0.0258, 0.2896, 0.3235]], "relaxed_in": "r²SCAN", "starting_structure": "a calculated one from the Open Quantum Materials Database"}, "values": {"curie_temperature_K": 92, "mean_field_temperature_K": 120, "curie_weiss_temperature_K": 120, "model_keeps_the_order": true, "magnon_bandwidth_meV": 129, "spin_wave_stiffness_meV_Å2": 833, "exchange_stiffness_pJ_per_m": 1.6, "mean_spins_with_what_they_induce_μB": {"Zn": 1.0}, "chief_couplings": [{"pair": "Zn–Zn", "distance_Å": 6.55, "neighbours": 2, "J_meV": 0.16}, {"pair": "Zn–Zn", "distance_Å": 6.59, "neighbours": 4, "J_meV": 0.12}, {"pair": "Zn–Zn", "distance_Å": 6.68, "neighbours": 4, "J_meV": 0.1}, {"pair": "Zn–Zn", "distance_Å": 9.37, "neighbours": 2, "J_meV": 5.12}, {"pair": "Zn–Zn", "distance_Å": 9.39, "neighbours": 4, "J_meV": 5.34}, {"pair": "Zn–Zn", "distance_Å": 13.17, "neighbours": 4, "J_meV": -0.17}]}, "ground_state": {"method": "r²SCAN", "program": "dft", "energy_above_hull_meV_per_atom": 6, "magnetic_order": "ferromagnetic", "kind_of_order_is_decided_in_this_method": false}, "notes_on_the_results": {"notes": ["No d or f shell in it has a moment of over 0.25 μB, so the model takes the atoms with the largest moments for its spins. Such moments needn't act as rigid spins, so its temperatures may be far off.", "An oxide or a halide without a gap is often a false metal, whose couplings can be far from the real crystal's.", "In this calculation it is a metal. The moments on F2 (0.12 μB) and F1 (0.12 μB) count as induced, and not as spins. Induced moments are by Hirshfeld's partitioning.", "All of one atom's couplings add up to: Zn +31.0 meV. The model fades them out between 12 and 24 Å, and each sum is of the faded ones, though the chief couplings are given whole.", "In the model this order is stable against every small turn, so no spiral, canting or other order lies lower.", "Moments this small change their size as they turn, which the model leaves out, so the temperatures may be wrong by a factor of two or more.", "The magnons are from linear spin-wave theory without anisotropy. The higher magnons would be broadened by the electrons' spin flips. The model holds these small moments at a fixed size, so its magnons may be far off.", "The response is on a k-mesh of 512 points, with a smearing of 0.1 eV.", "A metal's distant couplings converge slowly. In our test on 142 metals of up to 16 atoms, by the force theorem, a k-mesh 1.5 times as fine, with the couplings faded out by 36 Å, changed the mean-field temperature by a median 1%. It changed those stiffnesses and magnon speeds that we would give as values by a median 3%, and one in ten by over 14%, and it reversed the order's stability against small turns in 9 of the metals.", "The remaining notes are on the crystal's structure and ground state.", "The crystal's relaxation began in space group P-1 with 10 atoms in the primitive cell, and ended within 0.03 Å of the higher symmetry of space group C2/m.", "The magnetic order is undecided, since the lowest states are too close to rank with confidence."]}, "run_times": {"this_property": ["r²SCAN single point (10 atoms, 4×4×4 k-mesh, spin-polarised, light settings): 19 s on 4 vCPUs (Intel Xeon).", "r²SCAN single point with exchange couplings (10 atoms, 8×8×8 k-mesh, spin-polarised): 11 min on 16 vCPUs (Intel Xeon).", "UppASD, classical Heisenberg Monte Carlo temperature scan with the model's ground state and spin waves (1 spin and 148 couplings per cell, supercells of some thousands of spins): 2.1 min on 2 vCPUs (AMD EPYC).", "Together these used 3.0 vCPU-hours."]}}